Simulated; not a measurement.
{"formula": "Sr2CuInO3S", "space_group": "P4/nmm", "property": "surface energy and band edges", "of": {"face": "(1 0 1)", "termination": "O, with In at 0.10 Å beneath it as cut"}, "method": {"name": "r²SCAN on a slab, with HSE06 for the band edges that are marked so", "program": "dft", "known_error": "In our tests on ten faces, ionisation energies were on average 0.4 eV off in HSE06 and 0.8 in r²SCAN, and up to 1.1 and 1.7 too low (MgO), and seven faces' affinities 0.3 and 0.4 eV off on average, and up to 0.9 and 1.2; the surface energy is untested."}, "notes": ["The band edges are the crystal's own, and leave out the face's states in the gap.", "The cut breaks 12.2 Sr–O (2.56 to 2.95 Å), 6.1 Sr–S (3.23 Å), 3.0 Cu–S (2.43 Å) and 3.0 In–O (2.08 Å) bonds per nm², besides 3.0 Cu–Cu (2.89 Å) and 3.0 In–S (3.35 Å) contacts, for the two new faces together.", "The slab is bare and stoichiometric. A learned potential (PET-OMat) chose its cut and starting positions, from which r²SCAN relaxed it, with its middle held. A reconstruction may have been missed.", "The remaining notes are on the crystal's structure and ground state.", "r²SCAN puts Cu's and Ag's filled d levels too high, so such a compound's gap is typically 0.8 to 1.5 eV too narrow, and can close."], "structure": {"origin_choice": 2, "cell": {"a": 4.09, "c": 15.518}, "sites": [["Sr", "2c", 0.25, 0.25, 0.1767], ["Sr", "2c", 0.25, 0.25, 0.4132], ["Cu", "2a", 0.75, 0.25, 0], ["In", "2c", 0.25, 0.25, 0.6998], ["O", "2c", 0.25, 0.25, 0.5651], ["O", "4f", 0.75, 0.25, 0.276], ["S", "2c", 0.25, 0.25, 0.9158]], "relaxed_in": "r²SCAN", "starting_structure": "a calculated one from the Materials Cloud three-dimensional crystals database, as copied in the data set Massive Atomic Diversity", "slab": {"atoms": 80, "thickness_A": 19.8, "surface_cell": {"a": 4.09, "b": 16.05, "gamma": 90.0}}}, "values": {"surface_energy_J_per_m2": 0.72, "ionisation_energy_eV": 3.62, "electron_affinity_eV": 2.43, "ionisation_energy_hse06_eV": 4.11, "electron_affinity_hse06_eV": 2.1, "gap_at_face_eV": 0.36, "empty_surface_states_below_conduction_bottom_eV": 0.83, "tensile_surface_stress_averaged_over_directions_N_per_m": 1.1, "outer_atoms_move_out_from_slab_middle_A": {"O": 0.04}}, "ground_state": {"method": "r²SCAN", "program": "dft", "energy_above_hull_meV_per_atom": 68, "magnetic_order": "none"}, "run_times": {"this_property": ["The learned potential PET-OMat, first guess at the structure, which DFT may not use (16 atoms): 12 s on 4 vCPUs (AMD EPYC).", "The learned potential PET-OMat, screening and relaxations of candidate slabs, 3 runs (at most 128 atoms): from 54 s (1 face) to 8.4 min (14 faces) on 16 vCPUs (Intel Xeon), summing to 11 min.", "r²SCAN relaxation in a fixed cell, 7 runs (cell with vacuum): from 30 s (48 atoms, 4 k-points, 7 steps) to 2.5 min (80 atoms, 12 k-points, 6 steps) on 16 vCPUs (AMD EPYC), summing to 9.7 min.", "r²SCAN single point, 9 runs: from 27 s (48 atoms, 8 k-points, cell with vacuum) to 3.8 min (80 atoms, 56 k-points, cell with vacuum) on 16 vCPUs (AMD EPYC), summing to 10 min.", "r²SCAN single point, 3 runs: from 14 s (16 atoms, 126 k-points) to 32 s (48 atoms, 4 k-points, cell with vacuum) on 4 vCPUs (AMD EPYC), summing to 60 s.", "r²SCAN single point with band energies, 3 runs (80 atoms, bands at 21 k-points, cell with vacuum): from 2.3 min (14 k-points) to 5.0 min (56 k-points) on 16 vCPUs (AMD EPYC), summing to 9.9 min.", "r²SCAN single point with band energies, 2 runs (16 atoms, bands at 1 k-point): 6 s (36 k-points) and 9 s (98 k-points) on 4 vCPUs (AMD EPYC).", "HSE06 single point (16 atoms, 98 k-points): 20 s on 16 vCPUs (AMD EPYC).", "HSE06 single point, unfinished (48 atoms, 10 k-points, cell with vacuum): 5.0 h on 16 vCPUs (AMD EPYC).", "HSE06 single point, 2 runs (48 atoms, cell with vacuum): 16 min (4 k-points) and 33 min (8 k-points) on 16 vCPUs (AMD EPYC).", "Together these used 104 vCPU-hours.", "These runs were for 3 cuts of its faces together."]}}